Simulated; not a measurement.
{"formula": "La3Au4Zn2", "space_group": "C2/m", "property": "electric field gradients and quadrupole couplings", "method": {"name": "r²SCAN", "program": "dft", "known_error": "These runs use's own PAW data, which differ from the ground state's."}, "notes": ["The gradients are for atoms at rest. Vzz is the tensor's principal value of largest size. A coupling is the size of eQVzz/h, for the isotope's tabulated quadrupole moment Q (Stone, IAEA, INDC(NDS)-0833, 2021). A site's number counts its element's sites in the structure's order.", "Spin–orbit coupling is left out, which can move the gradients at and beside Au. In our tests it moved some heavy elements' by next to nothing, and Bi's in Bi₂Se₃ by over half."], "caution": "Some of these results are doubtful; see the notes after them.", "structure": {"cell": {"a": 11.112, "b": 4.624, "c": 8.926, "beta": 112.37}, "sites": [["La", "2a", 0, 0, 0], ["La", "4i", 0.3413, 0, 0.3269], ["Au", "4i", 0.0688, 0, 0.3909], ["Au", "4i", 0.285, 0, 0.9337], ["Zn", "4i", 0.3766, 0, 0.7054]], "relaxed_in": "r²SCAN", "starting_structure": "a calculated one from the Open Quantum Materials Database"}, "values": {"sites": {"La1": {"Vzz_1e21_V_per_m2": -1.25, "asymmetry": 0.25, "isotope": "139La", "quadrupole_coupling_size_MHz": 6.23, "highest_NQR_line_MHz": 1.33}, "La2": {"Vzz_1e21_V_per_m2": 3.44, "asymmetry": 0.37, "isotope": "139La", "quadrupole_coupling_size_MHz": 17.1, "highest_NQR_line_MHz": 3.62}, "Au1": {"Vzz_1e21_V_per_m2": 34.4, "asymmetry": 0.38, "Vzz_axis": "at 89° to its shortest bond (to Zn)", "isotope": "197Au", "quadrupole_coupling_size_MHz": 454, "highest_NQR_line_MHz": 233}, "Au2": {"Vzz_1e21_V_per_m2": 37.6, "asymmetry": 0.43, "Vzz_axis": "at 87° to its shortest bond (to Zn)", "isotope": "197Au", "quadrupole_coupling_size_MHz": 497, "highest_NQR_line_MHz": 256}, "Zn": {"Vzz_1e21_V_per_m2": 10.2, "asymmetry": 0.02, "isotope": "67Zn", "quadrupole_coupling_size_MHz": 30.0, "highest_NQR_line_MHz": 8.99}}}, "ground_state": {"method": "r²SCAN", "program": "dft", "energy_above_hull_meV_per_atom": 0, "magnetic_order": "none"}, "notes_on_the_results": {"notes": ["By Löwdin's projections in the DFT code, Au1's d orbitals hold 9.64 electrons, and dxy + dx²−y² − (dxz + dyz)/2 − dz² is −0.02, with z along the axis of Vzz; Au2's d orbitals hold 9.63 electrons, and dxy + dx²−y² − (dxz + dyz)/2 − dz² is −0.02, with z along the axis of Vzz. These counts move charge from anions to cations, so they compare only between sites with like neighbours, and to about 0.03 electron. A positive imbalance makes Vzz more positive, but uneven p orbitals, which aren't counted, often outweigh it.", "The gradient at Au1 and Au2 is less sure than the known error says. Those of linear gold(I) were 11 to 38% too small, and those of square-planar gold(III) up to 1.9 mm/s off, most of all where the measured one is near zero.", "At La1, La2 and Zn, a coarser mesh of k-points may change the gradient by up to a quarter, or by 0.04 × 10²¹ V/m² where it is small.", "The remaining notes are on the crystal's structure and ground state.", "Learned potentials relaxed some other structures of this formula and put them higher, and DFT didn't calculate them, so one may still be lower."]}, "run_times": {"this_property": ["r²SCAN single point with electric field gradients (9 atoms, 1,920 k-points): 1.7 min on 16 vCPUs (Intel Xeon).", "r²SCAN single point with electric field gradients on a coarser k-mesh as a check (9 atoms, 980 k-points): 3.9 min on 4 vCPUs (Intel Xeon).", "r²SCAN single point (9 atoms, 480 k-points): 22 s on 16 vCPUs (AMD EPYC).", "Together these used 49 vCPU-minutes."]}}